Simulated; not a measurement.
{"formula": "FeCoPt2", "space_group": "P4/mmm", "property": "Bader charges", "method": {"name": "r²SCAN, with Bader's analysis of the density", "program": "our DFT code", "known_error": "In our tests on over 100 crystals, our DFT code's and VASP's mean charges of an element differed by 0.01 e in the median, and by about 0.3 e at most, in perchlorates, where our DFT code's match a calculation with all the electrons."}, "notes": ["A Bader charge is not an oxidation state: in a salt it's usually smaller, and in an alloy it also counts how the atoms share the space.", "Our own script averages the atoms' charges, and gives any maximum of the density on a bond between two like atoms of a non-metal or metalloid to those atoms.", "Electrons between the atoms, as in an electride, count as an atom's unless the density has a maximum there.", "The values leave out spin–orbit coupling.", "The remaining notes are on the crystal's structure and ground state.", "r²SCAN can give a metal moments that are too large, or that the real one lacks, and can choose the wrong order."], "caution": "The crystal's structure or ground state is in some doubt; see the notes after the results.", "values": {"mean_charges_e": {"Fe": 0.87, "Co": 0.51, "Pt": -0.69}, "mean_basin_volumes_Å3": {"Fe": 9.7, "Co": 10.3, "Pt": 17.3}}, "structure": {"cell": {"a": 3.831, "c": 3.721}, "sites": [["Fe", "1a", 0, 0, 0], ["Co", "1c", 0.5, 0.5, 0], ["Pt", "2e", 0, 0.5, 0.5]], "relaxed_in": "r²SCAN", "starting_structure": "a calculated one from the Open Quantum Materials Database"}, "ground_state": {"method": "r²SCAN", "program": "our DFT code", "energy_above_hull_meV_per_atom": 0, "magnetic_order": "ferromagnetic"}, "notes_on_the_results": {"notes": ["The remaining notes are on the crystal's structure and ground state.", "Only estimates put some other structures of this formula higher, so one may still be lower. They rest partly on a stored DFT result in our DFT code's r²SCAN+rVV10, shifted by a fit to the scale of our DFT code's r²SCAN, and partly on a structure that a learned potential relaxed, and DFT didn't."]}, "run_times": {"this_property": ["Our DFT code, r²SCAN single point with Bader charges (4 atoms, 3,920 k-points, spin-polarised): 97 s on 4 vCPUs (AMD EPYC)."]}}